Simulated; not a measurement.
{"formula": "TlNi2IrO6", "space_group": "R3", "property": "a calculation that gave no result", "of": {"calculation": "magnetocrystalline anisotropy", "settings": {"functional": "r2SCAN", "self-consistent": false}}, "method": {"name": "magnetocrystalline anisotropy, for the crystal as relaxed in r²SCAN+U (U = 2.4 eV on Ni)", "program": "dft"}, "notes": ["The remaining notes are on the crystal's structure and ground state.", "The magnetic orders were compared without spin–orbit coupling, which is strong on Ir, and can change which is lowest.", "r²SCAN+U can choose the wrong magnetic order, or give one to a crystal that really has none."], "caution": "The crystal's structure or ground state is in some doubt; see the notes after the results.", "structure": {"cell": {"a": 5.266, "c": 13.99}, "sites": [["Tl", "3a", 0, 0, 0], ["Ni", "3a", 0, 0, 0.2132], ["Ni", "3a", 0, 0, 0.728], ["Ir", "3a", 0, 0, 0.5242], ["O", "9b", 0.0022, 0.3449, 0.7928], ["O", "9b", 0.0724, 0.7085, 0.2835]], "relaxed_in": "r²SCAN+U (U = 2.4 eV on Ni)", "starting_structure": "a calculated one from the Alexandria database"}, "ground_state": {"method": "r²SCAN+U", "program": "dft", "energy_above_hull_meV_per_atom": 84, "magnetic_order": "ferrimagnetic"}, "notes_on_the_results": {"notes": ["The anisotropy is not settled, since the spins' response to spin–orbit coupling comes out unstable. An unstable response may be the method's fault, or the calculated collinear order may be no minimum.", "The remaining notes are on the crystal's structure and ground state.", "The Ir ions lie on a symmetry axis and, by a rough count from the net moment, may have their d level partly filled, and no run started from a Jahn–Teller distortion that alternates from ion to ion. So r²SCAN+U could have missed a gap that needs such a distortion, or an order of the orbitals or charges.", "The crystal comes out as a metal with its U, which suits insulators: a U favours moments, and an order of charges or orbitals that would open a gap can be missed."]}, "run_times": {"this_calculation": ["r²SCAN single point with force-theorem magnetic anisotropy, stopped by an error, 3 runs (10 atoms, 7×7×7 k-mesh, spin-polarised): 68 s to 2.6 min each on 16 vCPUs (Intel Xeon), summing to 5.5 min."]}}